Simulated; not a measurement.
{"material": "amorphous Sn₅₃In₃₅Zn₁₂ oxide", "nominal_atomic_percent": {"In": 12.94, "O": 63.03, "Sn": 19.59, "Zn": 4.44}, "how_its_cells_were_made": "The learned potential PET-MAD-S 1.6 cooled 6 melts of about 100 atoms (starting temperature 3400 to 4000 K) at 76 to 230 K/ps, with its pressure corrected to DFT's, to 45% of their starting temperature, and then to 300 K in a few ps. VASP, in r²SCAN+rVV10 without spin, then relaxed each glass's atoms and volume at 0 K. Springs kept the hot anions from pairing. So fast a quench leaves more disorder than a real glass has, and the composition may really crystallise or unmix.", "cells": 6, "density": {"method": "The volume that VASP's r²SCAN+rVV10 gave after the learned potential's quench.", "known_error": "It was 4% from the measured density (root mean square) in 45 oxide glasses and dense films.", "g_per_cm3": 6.67}, "thermal_conductivity": {"method": "Calculated by the harmonic theory of Allen and Feldman, in r²SCAN+rVV10 without spin, by our plane-wave PAW DFT code. That relaxed each cell's atoms again at its volume, to 0.003 eV/Å, and found its force constants by perturbation theory, at 500 eV and Γ. They were interpolated to 4×4×4 wavevectors, with the long-ranged forces of the Born charges. A mode's diffusivity sums its couplings to the others by the heat flux, and we gave that sum's delta function a Gaussian's standard deviation of 0.99 to 1.1 meV, which is four spacings of the lower half of the modes. The modes have Bose–Einstein statistics, and the structure is frozen at every temperature. Anharmonicity, the long free paths of sound waves, any electrons' heat and a film's interfaces are left out.", "known_error": "It usually reads low, and it failed its check on films. For about 55 bulk oxide glasses at room temperature, it gave a median 0.8 of the measured value, and 0.65 to 1.1 for eight in ten. About a quarter of those were measured as diffusivities, which we multiplied by our own heat capacities. For 19 oxide and nitride films the median was 0.8 too, but that range was 0.5 to 1.6, and it predicted the changes between one laboratory's films no better than assuming none. In–Zn and In–Ga–Zn oxides read 0.45 to 0.75, and no oxide of Hf or Zr could be checked. Other temperatures are nearly unchecked, and the cold values can be much lower still, as Si₃N₄'s was at 100 K.", "numerical_tests": "In tests on three to fourteen oxide cells each, other k-points, a higher cutoff or HSE06 moved the value at 300 K by under 2%. Twice the atoms moved Al₂O₃'s by 2%, and SiO₂'s by −1 ± 8%. VASP's force constants, with our own sum, agreed within 3% in two cells.", "at_300_k_w_per_m_k": 0.815, "its_standard_error_over_the_cells": 0.01, "by_cell_at_300_k_w_per_m_k": {"1": 0.879, "2": 0.796, "3": 0.825, "4": 0.782, "5": 0.799, "6": 0.807}, "thermal_diffusivity_at_300_k_mm2_per_s": 0.324, "by_temperature_w_per_m_k": {"100 K": 0.446, "150 K": 0.591, "200 K": 0.693, "250 K": 0.765, "300 K": 0.815, "400 K": 0.876, "500 K": 0.909, "600 K": 0.929}}, "minimum_thermal_conductivity": {"method": "Cahill and Pohl's formula, for comparison, with the speeds of sound from Voigt's averages of VASP's r²SCAN+rVV10 elastic constants. For those a learned potential proposed how the ions follow a strain.", "known_error": "For about 75 oxides and nitrides, the value at 300 K was a median 1.0 times the measured one, and 0.7 to 1.6 for eight in ten. Such cells' Young's moduli average about a fifth under the measured ones, so the speeds are probably a tenth low.", "longitudinal_and_transverse_speeds_km_per_s": [5.15, 2.6], "at_300_k_w_per_m_k": 0.94, "at_high_temperature_w_per_m_k": 1.1}, "thermodynamics": {"method": "Our harmonic sums over the same r²SCAN+rVV10 modes of our DFT code, at constant volume.", "known_error": "They weren't checked against measurements. They leave out anharmonicity, expansion, the glass transition and the configurational entropy.", "heat_capacity_j_per_g_k": {"100 K": 0.163, "150 K": 0.24, "200 K": 0.3, "250 K": 0.344, "300 K": 0.376, "400 K": 0.417, "500 K": 0.439, "600 K": 0.453}, "vibrational_entropy_at_300_k_j_per_k_and_mole_of_atoms": 20.9, "zero_point_energy_mev_per_atom": 65.0}, "vibrations": {"method": "Our sums over the same harmonic r²SCAN+rVV10 modes and Allen–Feldman diffusivities of our DFT code, with the cells pooled. A participation ratio is 1 where all atoms share a mode's energy equally.", "known_error": "They weren't checked against measurements. In four cells of various glasses, VASP's wavenumbers agreed within about 5 cm⁻¹ (root mean square). So small a cell describes the lowest band poorly, and overstates a localised mode's participation ratio.", "columns": ["per cent of the modes", "their mean diffusivity in mm²/s", "per cent of the conductivity at 300 K", "their mean participation ratio at Γ", "per cent of the infrared intensity at Γ, by the Born charges of every cell"], "by_wavenumber_per_cm": {"0 to 50": [1.6, 0.923, 5.9, 0.17, 0.3], "50 to 100": [8.4, 0.49, 16.2, 0.27, 1.1], "100 to 150": [11.0, 0.422, 18.0, 0.31, 2.2], "150 to 200": [9.9, 0.393, 14.7, 0.37, 4.5], "200 to 250": [9.4, 0.308, 10.6, 0.39, 6.5], "250 to 300": [7.7, 0.231, 6.2, 0.37, 8.7], "300 to 350": [6.0, 0.196, 3.9, 0.3, 9.0], "350 to 400": [5.5, 0.204, 3.4, 0.25, 10.6], "400 to 450": [6.4, 0.245, 4.5, 0.26, 15.1], "450 to 500": [6.6, 0.279, 4.8, 0.28, 12.4], "500 to 550": [6.5, 0.275, 4.3, 0.28, 9.6], "550 to 600": [5.8, 0.25, 3.2, 0.25, 7.8], "600 to 650": [5.4, 0.216, 2.3, 0.22, 5.2], "650 to 700": [4.7, 0.155, 1.3, 0.16, 3.7], "700 to 750": [3.7, 0.084, 0.5, 0.09, 2.2], "750 to 800": [1.2, 0.042, 0.1, 0.04, 1.0], "800 to 850": [0.1, 0.011, 0.0, 0.02, 0.1]}}, "dielectric_response": {"method": "Perturbation theory in r²SCAN+rVV10 by our DFT code, on a shifted 2×2×2 mesh, with the ions' part from the harmonic modes at Γ. One soft mode can dominate that part in a cell, so these are medians over every cell.", "known_error": "These weren't themselves checked against measurements. In 356 oxide cells both constants were a median 2% above those of a method in VASP, whose static constant erred by about 25% against measured oxides. That one was 1.6 to 1.8 times too high for five of nine films with much La or Zr, and only 0.4 to 0.6 of the four highest measured constants, those of Nb₂O₅, SrTa₂O₆, LaLuO₃ and a bismuth borate.", "electronic_dielectric_constant": 4.41, "static_dielectric_constant": 15.3, "mean_born_charges_e": {"In": 3.34, "O": -2.1, "Sn": 4.06, "Zn": 2.2}}, "notes_on_the_results": {"remarks": ["1 of the 6 melts showed Bragg peaks at first, and ended amorphous only when cooled again, faster."]}, "run_times": ["r²SCAN+rVV10 relaxation, perturbation theory with a field and Allen–Feldman sums in our DFT code, 6 runs (97 to 103 atoms): 612 to 771 s each on 16 vCPUs (AMD EPYC)."]}